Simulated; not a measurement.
{"formula": "Ba3TiO5", "space_group": "I4/mcm", "property": "band gap", "method": {"name": "HSE06, without phonons or spin–orbit coupling, but for the values that name the coupling", "program": "dft", "known_error": "In our tests on 35 oxides of early transition metals to which it gave over 4 eV, HSE06's gap was always wider than the measured one, mostly an edge of absorption, by 1.0 eV on average."}, "notes": ["Coordinates of k are in the reciprocal axes of the conventional cell."], "values": {"band_gap_eV": 4.17, "gap_type": "direct", "valence_top_at": "zone-boundary point k = (0, 0, 1)", "conduction_bottom_at": "zone-boundary point k = (0, 0, 1)", "least_direct_gap_eV": 4.17, "band_gap_with_spin_orbit_eV": 4.14}, "structure": {"cell": {"a": 7.31, "c": 11.894}, "sites": [["Ba", "4a", 0, 0, 0.25], ["Ba", "8h", 0.1799, 0.6799, 0], ["Ti", "4b", 0, 0.5, 0.25], ["O", "4c", 0, 0, 0], ["O", "16l", 0.1391, 0.6391, 0.3427]], "relaxed_in": "r²SCAN", "starting_structure": "a calculated one from the Materials Project"}, "ground_state": {"method": "r²SCAN", "program": "dft", "energy_above_hull_meV_per_atom": 0, "band_gap_eV": 3.18, "magnetic_order": "none"}, "notes_on_the_results": {"notes": ["The valence bands are as high at Γ, to within 0.01 eV.", "The gap with spin–orbit coupling is HSE06's, less the 0.03 eV that the coupling takes from the gap in r²SCAN on this structure."]}, "run_times": {"this_property": ["HSE06 single point with band energies (18 atoms, 16 k-points, bands at 2 k-points): 1.9 min on 16 vCPUs (Intel Xeon).", "r²SCAN+SOC single point with band energies (18 atoms, 32 k-points, with a search for the band edges): 2.5 min on 16 vCPUs (Intel Xeon).", "Together these used 71 vCPU-minutes.", "Of these, the runs added for a study of the band edges with spin–orbit coupling used 40 vCPU-minutes."]}}